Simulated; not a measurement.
{"formula": "BaCaSiS4", "space_group": "P2_1/m", "property": "Seebeck coefficient against doping and temperature", "of": {"carriers": "holes"}, "method": {"name": "Boltzmann equation at a constant relaxation time, on HSE06's bands with spin–orbit coupling, as our own script fitted them to its levels and r²SCAN's", "program": "The DFT code and BoltzTraP2 26.3.1", "known_error": "In our only tests with gaps over 1 eV in r²SCAN, on three oxides and TiCoSb, whose gaps reach 2.2 eV, it fell short of all 14 measured coefficients, typically by a third."}, "notes": ["BoltzTraP2 interpolated the bands from 338 k-points that symmetry leaves distinct, and misses further points near the edges by about 1 meV.", "Each mass is that of one parabolic band with as many holes and the same conductivity or Seebeck coefficient.", "While one sign of carrier conducts, the coefficient depends on how the relaxation time changes with energy, and not on its length. The second set of values has scattering in proportion to the density of states, which in doped crystals missed measurements by more, nearly always falling short, and sometimes had the wrong sign.", "The highest power factor is sought among the dopings of 10¹⁷ to 10²¹ per cm³ that give the coefficient the carriers' own sign, and leave the Fermi level within 0.5 eV of the gap.", "Doping only moves the Fermi level in the static crystal's bands, which is crude at 10²¹ per cm³. Phonon drag and polarons are left out, and whether the crystal can be so doped or so heated isn't calculated.", "The remaining notes are on the crystal's structure and ground state.", "The gap in r²SCAN+rVV10 is typically 20 to 30% too narrow, by our tests."], "caution": "Some of these results are doubtful; see the notes after them.", "values": {"net_doping_per_cm3": [1e+18, 1e+19, 1e+20, 1e+21], "seebeck_coefficient_microvolt_per_K": {"300 K": [570, 374, 194, 52], "600 K": [669, 471, 276, 103], "900 K": [719, 521, 325, 142]}, "seebeck_coefficient_with_scattering_by_density_of_states_microvolt_per_K": {"300 K": [486, 291, 118, 48], "600 K": [603, 406, 218, 76], "900 K": [665, 467, 273, 102]}, "seebeck_coefficient_by_axis_microvolt_per_K": {"best conducting": {"300 K": [578, 381, 201, 57], "600 K": [677, 479, 284, 108], "900 K": [726, 528, 331, 145]}, "second": {"300 K": [549, 353, 168, 2], "600 K": [623, 425, 229, 43], "900 K": [669, 470, 273, 95]}, "third": {"300 K": [524, 327, 145, 14], "600 K": [612, 414, 220, 52], "900 K": [671, 473, 278, 118]}}, "conductivity_over_relaxation_time_1e18_per_ohm_m_s": {"300 K": [0.024, 0.24, 2.3, 16], "600 K": [0.019, 0.19, 1.9, 15], "900 K": [0.016, 0.16, 1.6, 14]}, "conductivity_over_relaxation_time_by_axis_1e18_per_ohm_m_s": {"best conducting": {"300 K": [0.058, 0.58, 5.6, 44], "600 K": [0.049, 0.49, 4.8, 41], "900 K": [0.044, 0.44, 4.3, 38]}, "second": {"300 K": [0.011, 0.1, 0.93, 3.6], "600 K": [0.0064, 0.063, 0.58, 3.0], "900 K": [0.0043, 0.043, 0.41, 2.5]}, "third": {"300 K": [0.0041, 0.04, 0.32, 1.1], "600 K": [0.0021, 0.021, 0.19, 0.94], "900 K": [0.0014, 0.014, 0.13, 0.84]}}, "fermi_level_below_the_valence_band_top_eV": {"300 K": [-0.1, -0.04, 0.03, 0.15], "600 K": [-0.27, -0.15, -0.03, 0.14], "900 K": [-0.47, -0.29, -0.11, 0.12]}, "conductivity_mass_in_electron_masses": {"300 K": [1.2, 1.2, 1.2, 1.7], "600 K": [1.5, 1.5, 1.5, 1.9], "900 K": [1.7, 1.7, 1.8, 2.0]}, "seebeck_mass_in_electron_masses": {"300 K": [1.8, 1.8, 2.0, 1.8], "600 K": [1.9, 1.9, 2.0, 1.9], "900 K": [1.9, 1.9, 1.9, 1.9]}, "highest_power_factor_over_relaxation_time_1e10_W_per_m_K2_s": {"300 K": 9.5, "600 K": 19, "900 K": 29}, "doping_at_that_power_factor_per_cm3": {"300 K": 2e+20, "600 K": 4e+20, "900 K": 7e+20}, "seebeck_coefficient_at_that_power_factor_microvolt_per_K": {"300 K": 137, "600 K": 167, "900 K": 167}, "gap_of_these_bands_eV": 3.62}, "structure": {"cell": {"a": 6.485, "b": 6.642, "c": 8.358, "beta": 108.11}, "sites": [["Ba", "2e", 0.2291, 0.25, 0.43], ["Ca", "2e", 0.2722, 0.25, 0.9484], ["Si", "2e", 0.7169, 0.25, 0.8149], ["S", "2e", 0.9057, 0.25, 0.6468], ["S", "2e", 0.909, 0.25, 0.0683], ["S", "4f", 0.4973, 0.5001, 0.2345]], "relaxed_in": "r²SCAN+rVV10", "starting_structure": "a calculated one from the Alexandria database"}, "ground_state": {"method": "r²SCAN+rVV10", "program": "dft", "energy_above_hull_meV_per_atom": 0, "magnetic_order": "none"}, "notes_on_the_results": {"notes": ["The bands are r²SCAN's, corrected by a fit to HSE06's own levels at 38 k-points. Near the edges the fit misses a point that is left out of it by about 1 meV, on average.", "The bands have a gap of 3.62 eV, against a gap of 3.03 eV in r²SCAN with spin–orbit coupling.", "Within 0.3 eV of their top, the valence bands have maxima at Γ (one valley) and at the zone-boundary point k = (0.5, 0, 0) (one valley, 0.26 eV lower). Here k is in the reciprocal axes of the conventional cell. Valleys with a barrier of under 15 meV between them count as one.", "The values without an axis are for grains of all orientations side by side. In so low a symmetry the axes are the conductivity's principal ones, which are found anew at each doping and temperature. It can conduct under 5% as well along the third as it does at best, so the coefficient there is of little use."]}, "run_times": {"this_property": ["r²SCAN single point (14 atoms, 30 k-points): 15 s on 4 vCPUs (AMD EPYC).", "r²SCAN single point (14 atoms, 120 k-points): 11 s on 16 vCPUs (AMD EPYC).", "r²SCAN single point with band energies (14 atoms, 30 k-points, bands at 76 k-points): 10 s on 16 vCPUs (AMD EPYC).", "r²SCAN single point with band energies (14 atoms, 30 k-points, bands at 21 k-points): 15 s on 4 vCPUs (AMD EPYC).", "r²SCAN+SOC single point with band energies, 6 runs (14 atoms, 30 k-points): from 13 s (bands at 39 k-points) to 2.4 min (bands at 140 k-points) on 16 vCPUs, summing to 5.5 min.", "Gaussian-process model of a hybrid's correction to the bands, 3 runs: 2 s each on 4 vCPUs (AMD EPYC), summing to 6 s.", "HSE06+SOC single point with band energies, 2 runs (14 atoms, 18 k-points, light settings): 58 s (bands at 12 k-points) and 3.9 min (bands at 18 k-points) on 16 vCPUs.", "BoltzTraP2, band interpolation and Boltzmann transport (14 atoms, 13 bands, 338 irreducible k-points): 6 s on 4 vCPUs (AMD EPYC).", "BoltzTraP2, band interpolation and search for valleys (14 atoms, 13 bands, 338 irreducible k-points): 2 s on 4 vCPUs (AMD EPYC).", "Together these used 2.9 vCPU-hours."]}}